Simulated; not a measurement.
{"film": "amorphous In–Ga–Zn oxide (In:Ga:Zn = 1:3:2)", "defect": "one H in an oxygen vacancy", "method": "Plane-wave PAW DFT in VASP 6.6.1, with the potentials In_d, Ga_d_GW, Zn, O and H, at 450 eV, in a periodic amorphous cell of about 72 metal atoms, made self-consistent at the one k-point (¼, ¼, ¼). Each run begins with a rough one in PBEsol, which in a charged cell gives a BRMIX warning, as it starts from neutral atoms. Every run is a single point at a structure that r²SCAN relaxed in our DFT code, in a cell that a learned potential had quenched. A defect's structure is a minimum from a search about one site. It needn't be the lowest there, nor its charge the stable one. The cell has one defect for about 100 O, and a uniform background cancels any charge. Its O are matched to the perfect film's by the least movement, which also names any vacant site, and a distance from the defect is from the nearest of that site and its H. r²SCAN and LAK are meta-GGAs, and HSE06 is a screened hybrid. A shift is a core electron's binding energy, as XPS sees it, less its element's mean in the perfect cell. An initial-state shift has no hole, and is that of the depth of r²SCAN's 1s level, for the metals too. A shift with the hole comes from the cost in total energy of taking an electron from one atom's O 1s, In 3d, Ga 2p or Zn 2p shell and out of the cell, while the valence electrons relax, without spin, and the atoms and the other core electrons are held. That cost less the 1s level's depth is set against its mean over eight O, or two atoms of that metal, drawn at random from the perfect cell, and the difference is added to the initial-state shift. A defect's cell is aligned with the perfect one on the levels of the half of the atoms that lie furthest from the defect. The atoms described are any hydroxyl's O, the nearest metal to any H on metal and, where electrons are trapped, the nearby metal or pair of metals whose spheres gain most s electrons in r²SCAN. Beside an H, those must also match the metals that hold the electrons in our DFT code. If that leaves no O or no metal, the most changed one is added, which is that within 4 Å whose 1s level the defect moves most, up or down. In, Ga and Zn count as bonded to O within 2.65, 2.35 and 2.5 Å, and to H within 2.45, 2.2 and 2.25, and H to O within 1.3.", "film's_making": "The film is modelled by 8 cubic, periodic and stoichiometric cells of 168 atoms, with no surface and no hydrogen of their own. A learned potential cooled each from a melt, at 10 K/ps from 1,900 to 700 K, at no pressure. r²SCAN relaxed the cells to zero pressure, though a cube keeps a shear stress of about 1 GPa, and aged them: it put a vacancy (neutral, and +2) or a proton at each O, or a hydride beside each metal atom, relaxed, undid that and relaxed again, and kept any form that was over 0.04 eV lower with no O–O or metal–metal bond. A wider search can still find lower ones. A sputtered or ALD film isn't made so, and its structure may differ.", "known_errors": "An initial-state shift can have the wrong sign beside a defect: in our first 450 or so defects, r²SCAN's hole added 0.4 to 1.0 eV at a hydroxyl, and took 0.3 to 1.0 eV from a metal with trapped electrons, 0.2 ± 0.1 from a hydride's metal and 0.1 ± 0.2 from an O beside a vacancy. Beside a charged defect that was alone, with no free carriers, the shifts would be roughly 0.2 eV higher for each positive charge and lower for each negative one, which can be 100% of them, and that isn't added. The few drawn atoms leave the zero of the shifts with a hole unsure by about 0.04 eV, or 8% of a shift of 0.5 eV. In five defects' cells, a cutoff of 600 eV or four k-points moved r²SCAN's shifts by at most 0.01 eV, or 2% of their mean size. Between gases, such shifts were within about 5% of those of PySCF with all electrons, though each metal had only two or three gases. No larger cell was tried, and no second code has repeated a film.", "lab_check": "Against hydroxyls' measured O 1s shifts in eight crystalline hydroxides and oxyhydroxides, r²SCAN's were 14% (0.16 eV) off on average, mostly too small, which passes our bar of 25%. LAK's and HSE06's were 12% off. In amorphous InGaZnO₄, ZnGa₂O₄ and ZnAl₂O₄, seven separations of O 1s from a metal's line, less the same in that metal's own oxide, were 92% (0.23 eV) off in r²SCAN, which misses that bar, though the sources themselves scatter by 0.1 to 0.3 eV. The shifts of metal–metal bonds in GaSe and InSe had the right sign and were 33% too small, but are too few for a test. No shift at a vacancy or a hydride was checked.", "series": "XPS shifts: single H atoms in oxygen vacancies in amorphous In–Ga–Zn oxide (In:Ga:Zn = 1:3:2)", "cell": {"name": "cell 3, site 119", "atoms_with_no_defect": "In12 Ga36 Zn24 O96", "side_Å": 12.78, "film's_density_g/cm³": 5.48}, "charge": "+1", "hydrogen_is": "H on metal", "metals_about_the_vacant_site_in_the_perfect_film": "InGaZn", "atoms_within_4_Å_of_the_defect_or_described_below,_by_their_numbers_in_this_cell,_xyz_in_Å": "the vacant site: -0.24 0.28 0.01; H 167: 0.00 0.00 0.00; Zn 69: -0.32 0.25 -1.67; Ga 46: 1.28 -0.78 0.82; O 107: -2.64 0.10 -0.19; In 7: -2.09 1.87 0.85; O 127: 1.29 1.68 -1.72; O 150: 2.54 -0.87 -0.69; O 113: 0.87 -2.57 0.61; O 137: 2.51 1.03 1.06; O 142: 1.02 -0.60 2.69; Ga 44: 2.74 1.03 -0.78; O 145: -0.57 3.27 0.65; Ga 14: -2.63 -1.67 0.35; O 132: -1.17 1.58 2.72; O 134: -1.81 0.91 -2.67; O 162: 0.67 -0.72 -3.05; Zn 66: -0.91 -0.47 3.13; O 146: -1.98 -1.66 2.02; Zn 57: 0.45 3.43 -1.02; Ga 38: -3.45 0.96 -1.67; Zn 56: 2.19 -1.82 -2.36; O 136: -1.93 -3.10 -0.70; O 165: -2.94 2.67 -1.16", "atoms": [{"line": "O 1s of atom 137", "is": "the most changed O within 4 Å", "neighbours_(and_how_many_O_each_metal_has)": "Ga at 1.86 Å (4 O), Ga at 1.88 Å (4 O), Ga at 2.20 Å (4 O)", "from_the_defect_Å": 2.91, "in_the_perfect_film": "Ga at 1.83 Å (4 O), Ga at 1.84 Å (4 O)", "moved_from_there_Å": 0.3, "initial-state_shift_in_r²SCAN_eV": 0.15, "of_which_the_change_from_the_perfect_film_eV": 0.57, "shift_with_the_hole_eV": {"r²SCAN": 0.18, "LAK": 0.19, "HSE06": 0.2}}, {"line": "Ga 2p of atom 46", "is": "the nearest metal to an H on metal", "neighbours": "O at 1.85, 1.89, 1.97 and 2.20 Å; H at 1.71 Å; nearest metal Ga at 2.82 Å", "from_the_defect_Å": 1.71, "in_the_perfect_film": "O at 1.84, 1.84, 1.89 and 1.95 Å; nearest metal Ga at 2.93 Å", "moved_from_there_Å": 0.21, "initial-state_shift_in_r²SCAN_eV": 0.68, "of_which_the_change_from_the_perfect_film_eV": 0.49, "shift_with_the_hole_eV": {"r²SCAN": 0.41, "LAK": 0.43, "HSE06": 0.44}}], "other_atoms_within_4_Å": {"columns": "the atom (and its neighbours), its distance from the defect in Å, its initial-state shift in r²SCAN, and the change in that from the perfect film, in eV", "rows": ["Zn 69 (3 O and 1 H, was 3 O) 1.69 1.12 0.47", "O 107 (InGa2) 2.41 0.77 0.50", "In 7 (5 O, was 6 O) 2.58 0.38 0.33", "O 127 (GaZn3, was GaZn2) 2.70 0.73 0.45", "O 150 (Ga2Zn2) 2.77 0.59 -0.01", "O 113 (In2Ga) 2.78 -0.46 0.02", "O 142 (InGaZn2) 2.93 0.45 -0.01", "Ga 44 (4 O) 3.03 0.26 0.32", "O 145 (InGaZn) 3.07 0.13 0.21", "Ga 14 (4 O) 3.10 0.28 0.12", "O 132 (InGaZn, was InGa2Zn) 3.14 0.22 0.13", "O 134 (Ga2Zn) 3.17 -0.13 0.14", "O 162 (GaZn3) 3.21 0.03 -0.10", "Zn 66 (5 O) 3.28 -0.14 -0.08", "O 146 (GaZn2) 3.28 -0.15 0.04", "Zn 57 (4 O) 3.38 -0.06 0.04", "Ga 38 (5 O) 3.69 0.25 0.29", "Zn 56 (4 O) 3.70 0.16 -0.06", "O 136 (In2Ga2) 3.72 0.46 0.04", "O 165 (In2GaZn) 3.79 0.33 0.20"]}, "initial-state_shifts_in_r²SCAN_of_the_cell's_95_O": {"mean_change_from_the_perfect_film_of_the_13_within_4_Å_eV": 0.17, "greatest_eV": {"here": 0.96, "at_the_same_sites_in_the_perfect_film": 0.83}, "number_over_+0.8_eV": {"here": 2, "at_the_same_sites_in_the_perfect_film": 1}}, "rough_addition_to_the_shifts_beside_the_defect_if_it_were_alone,_with_no_background_or_free_carriers,_as_a_point_charge_in_the_film's_calculated_static_permittivity_eV": 0.23, "mean_seconds_for_one_hole_on_16_vCPUs,_with_the_last_two_starting_from_r²SCAN's_orbitals": {"the start in PBEsol": 250, "r²SCAN": 434, "LAK": 374, "HSE06": 2549}, "run_times": ["r²SCAN ground state, with core levels and field gradients, in VASP, 2 runs (168 atoms): 619 to 757 s each on 16 vCPUs (AMD EPYC, Intel Xeon).", "single points with a core hole in r²SCAN, then LAK, then HSE06, in VASP, 2 runs (168 atoms): 3,517 to 3,697 s each on 16 vCPUs (AMD EPYC, Intel Xeon).", "LAK ground state, with core levels and field gradients, in VASP (168 atoms): 969 s on 16 vCPUs (AMD EPYC).", "HSE06 ground state, with core levels and field gradients, in VASP (168 atoms): 3,459 s on 16 vCPUs (AMD EPYC)."]}